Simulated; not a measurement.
{"material": "amorphous Ni₈₂Co₁₂P₆", "nominal_atomic_percent": {"Co": 12.0, "Ni": 82.0, "P": 6.0}, "how_its_cells_were_made": "The learned potential PET-OMat-S 1.0 cooled 6 melts of about 100 atoms (starting temperature 1700 to 1900 K) at 21 to 180 K/ps, with its pressure corrected to DFT's, to 45% of their starting temperature, and then to 300 K in a few ps. VASP, in r²SCAN at one k-point, with collinear spin from a ferromagnetic start, then relaxed each glass's atoms and volume at 0 K. So fast a quench leaves more disorder than a real glass has, and the composition may really crystallise or unmix.", "cell": "Number 3 of 3. One cell's values scatter about the glass's.", "atoms_in_the_cell": {"Co": 12, "Ni": 82, "P": 6}, "structure": {"method": "A learned potential's quench, relaxed in r²SCAN by VASP.", "cubic_cell_side_angstrom": 10.262, "positions_angstrom": {"Co": [[3.96, 6.37, 0.87], [3.56, 0.28, 2.52], [2.98, 8.4, 2.84], [0.73, 1.68, 4.83], [6.88, 6.09, 3.66], [5.93, 3.49, 7.89], [1.72, 7.46, 4.59], [4.08, 2.58, 2.61], [7.12, 5.62, 8.13], [5.12, 6.55, 7.63], [9.36, 9.6, 4.47], [3.09, 1.36, 4.57]], "Ni": [[2.27, 3.78, 3.39], [1.62, 5.67, 0.51], [5.07, 7.27, 2.78], [8.74, 9.05, 6.75], [1.73, 1.71, 2.58], [8.22, 2.16, 4.08], [8.42, 8.96, 9.53], [6.97, 0.31, 7.52], [6.32, 5.8, 1.39], [7.9, 6.62, 10.15], [9.27, 0.63, 8.33], [7.43, 0.23, 2.85], [3.24, 2.96, 8.68], [3.92, 4.6, 6.96], [4.39, 8.87, 0.95], [10.07, 7.46, 0.32], [2.18, 3.23, 5.89], [8.25, 4.42, 1.92], [2.14, 7.94, 0.63], [0.69, 7.79, 2.53], [9.48, 2.73, 9.67], [2.64, 0.95, 7.24], [9.56, 7.25, 4.43], [2.44, 6.08, 2.68], [3.54, 7.67, 9.1], [9.83, 0.9, 2.78], [1.38, 9.85, 3.83], [5.72, 1.53, 3.75], [4.49, 3.43, 4.84], [5.98, 9.63, 9.57], [5.51, 0.92, 1.27], [0.9, 3.3, 1.06], [8.19, 2.15, 1.53], [7.01, 1.74, 9.61], [0.54, 7.7, 6.59], [4.88, 1.17, 8.43], [1.18, 3.98, 9.06], [0.68, 10.11, 6.41], [9.38, 4.58, 7.99], [6.54, 2.25, 5.88], [1.23, 6.87, 8.75], [0.82, 5.23, 4.62], [3.07, 5.4, 8.92], [5.72, 7.28, 9.82], [5.22, 4.87, 9.67], [8.12, 2.65, 7.67], [5.26, 9.44, 3.65], [9.14, 7.05, 8.17], [5.76, 8.3, 5.75], [8.97, 1.17, 6.06], [7.13, 10.24, 5.17], [4.56, 4.92, 2.9], [0.61, 9.25, 9.09], [7.53, 4.09, 9.87], [1.35, 5.2, 6.98], [2.97, 7.06, 6.77], [3.12, 5.47, 4.9], [1.43, 10.03, 1.27], [8.77, 4.94, 4.15], [6.81, 8.37, 1.44], [9.67, 5.09, 0.05], [3.0, 9.95, 9.47], [6.6, 3.8, 3.81], [3.09, 9.27, 5.5], [3.17, 1.6, 0.58], [4.94, 0.5, 5.91], [7.45, 4.43, 6.1], [4.57, 9.13, 7.62], [0.18, 5.38, 2.33], [7.44, 8.31, 3.85], [8.59, 6.79, 2.19], [10.15, 3.23, 3.22], [3.33, 4.04, 0.87], [6.89, 8.12, 7.91], [9.13, 9.07, 1.92], [9.67, 0.58, 0.4], [9.71, 3.48, 5.75], [6.04, 3.42, 1.48], [5.44, 5.72, 5.4], [1.27, 1.45, 9.49], [0.51, 2.3, 7.44], [7.67, 6.86, 5.98]], "P": [[4.07, 7.44, 4.72], [2.23, 8.98, 7.6], [9.58, 5.79, 6.18], [4.96, 2.63, 10.06], [4.19, 2.4, 6.71], [7.53, 0.1, 0.7]]}}, "density": {"method": "The volume that VASP's r²SCAN gave after the learned potential's quench.", "known_error": "Against 31 measured amorphous metals it was 3% high on average, and its root-mean-square error in a change was 9%.", "g_per_cm3": 8.77}}